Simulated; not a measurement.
{"formula": "Ca3AsCl3", "space_group": "Pm-3m", "property": "point defect", "of": {"defect": "O on Cl's site"}, "method": {"name": "r²SCAN+rVV10 supercell at one k-point, searched from several starting structures in PBEsol, corrected for its size, and set against HSE06's band edges", "program": "VASP 6.6.1, with our DFT code for the band edges and the permittivity, and pydefect 0.10.1 for the correction", "known_error": "Twenty-four acceptors' levels were 0.26 eV from measured ones on average, and mostly too deep, and localised holes were up to 0.8 eV too deep; formation energies were 0.5 eV off for Schottky and Frenkel pairs, nearly all in halides, and a like calculation of neutral oxygen vacancies was 0.8 eV off."}, "notes": ["Cl₂ and O₂ are taken as no richer than at 1000 K and 1 bar, and all else is at 0 K.", "The remaining notes are on the crystal's structure and ground state.", "The gap in r²SCAN+rVV10 is typically 20 to 30% too narrow, by our tests."], "caution": "Some of these results are doubtful; see the notes after them.", "structure": {"cell": {"a": 5.716}, "sites": [["Ca", "3c", 0, 0.5, 0.5], ["As", "1b", 0.5, 0.5, 0.5], ["Cl", "3d", 0.5, 0, 0]], "relaxed_in": "r²SCAN+rVV10", "starting_structure": "a calculated one from the Materials Project"}, "values": {"host_band_gap_eV": 2.73, "stable_charges": [0, -1], "further_charges_may_be_stable": true, "transition_levels": [{"charges": "0/-1", "above_valence_band_eV": 0.56, "below_conduction_band_eV": 2.17, "kind": "hole localised at the defect"}], "formation_energy_with_fermi_level_at_valence_band_top_eV": {"0": 2.32, "-1": 2.88}, "formation_energy_with_fermi_level_in_mid_gap_eV": 1.52, "growth_for_these_energies": {"favours_the_defect": "most", "chemical_potentials_from_elements_at_0_K_eV": {"O": -4.35, "Cl": -3.17}, "in_equilibrium_with": ["solid CaAs from the Materials Project", "solid CaO from the Materials Project", "solid Ca₄OCl₆ from the Materials Project"]}, "unpaired_electrons": {"0": 1, "-1": 0}, "capture_of_a_carrier": {"charge_before": 0, "captures": "electron", "zero_phonon_line_eV": 2.17, "relaxation_energy_eV": 0.6, "mean_phonon_energy_meV": 31, "huang_rhys_factor": 19.4, "classical_barrier_to_nonradiative_capture_eV": 1.03, "emission_peak_if_radiative_eV": 1.57, "emission_width_at_300_K_eV": 0.44}}, "ground_state": {"method": "r²SCAN+rVV10", "program": "our DFT code", "energy_above_hull_meV_per_atom": 0, "magnetic_order": "none"}, "notes_on_the_results": {"notes": ["Charges from +1 to −1 were calculated, in a supercell of 56 atoms whose images lie 11.4 Å apart. There, at one k-point, VASP relaxed eight defect structures with PBEsol, and then, with r²SCAN+rVV10, the best at each charge that the defect held. A relaxation stops, often at its first step in the second functional, once it is predicted to gain under 4 meV more in the first or 8 meV in the second, and that gain is counted. One that runs out of steps may have up to 50 meV left. The size correction (after Kumagai and Oba) uses a static permittivity of 9.4.", "Aligned by the mean electrostatic potential, HSE06's valence-band top lies 0.29 eV below r²SCAN+rVV10's, and its conduction-band bottom 0.31 eV above r²SCAN+rVV10's, whose gap is 2.12 eV with the supercell's settings. Unless it is said below, a deep level stays put while those edges move, so its depth changes by that edge's shift.", "At the level (0/−1) the hole is localised on a single As (one with 6 Ca neighbours). Its energy is taken from the orbital that it empties, in the distorted cell with that orbital filled, since r²SCAN would spread it out, and moves with the valence-band top from r²SCAN to HSE06. It isn't known whether the defect can turn positive, since no starting structure put a second hole into the first one's distortion.", "At a charge of −1, it has 3 Ca at 2.17 to 2.22 Å, where Cl had 4 Ca at 2.86 Å, and lies 0.4 Å off the site, and 2 Ca atoms have moved 0.6 to 0.8 Å towards the defect's site. At a charge of 0 the defect has the localised hole. 60% of its orbital is on one As. The As's 6 bonds to Ca, of 2.83 to 2.93 Å, lengthen by 0.06 Å. Farther out, one Cl at 3.92 Å moves most, by 0.27 Å inwards.", "At a charge of 0 the defect can capture an electron from the conduction-band bottom, which frees 2.17 eV. The atoms then move, by 2.6 amu^½ Å in mass-weighted distance, and give 0.60 eV to phonons, so the emission peaks at 1.57 eV. Of that relaxation, 0.28 eV is the correction for the cell's size, mostly for the ions' polarisation beyond it. The motion and its forces are only those within the cell. By the forces that set off that motion, the phonons' mean energy is 31 meV, and so the Huang–Rhys factor is 19. That makes the band 0.32 eV wide at half its height in the cold, and 0.44 eV at 300 K. The two states' parabolas cross 1.0 eV up, which is the classical barrier to capture without light. Any error in HSE06's gap passes into these energies. Stiff modes rule the phonons' mean energy, so the Huang–Rhys factor is a lower bound. In our tests in GaN, this method's emission peaks were 0.15 to 0.9 eV too low.", "With the Fermi level at the valence-band top, the formation energy is 5.61 eV at a charge of +1. By these runs that charge is never stable, and in a larger cell the defect may not keep it.", "Only the nearest neighbours are listed, so longer bonds may be left out. HSE06 often makes so wide a gap too narrow, by a few tenths of an eV or, in the widest, by over 2 eV, so levels may lie further from one edge or both than is given, and one just inside the true gap may be missed. The edges' error also passes into the formation energies of charged states, and of those with a shallow or localised carrier."]}, "run_times": {"this_property": ["Our DFT code, r²SCAN single point, 2 runs (7 atoms): 3 s (54 k-points) and 5 s (256 k-points) on 4 vCPUs (Intel Xeon).", "Our DFT code, r²SCAN single point with band energies, 3 runs (7 atoms): from 3 s (54 k-points, bands at 3 k-points) to 6 s (54 k-points, bands at 36 k-points) on 4 vCPUs (Intel Xeon), summing to 13 s.", "Our DFT code, HSE06 single point (7 atoms, 54 k-points): 40 s on 16 vCPUs (Intel Xeon).", "Our DFT code, r²SCAN DFPT Γ-point phonons, permittivity and Born charges with their ground state (7 atoms, 5×5×5 k-mesh, 6×6×6 k-mesh for the field's response in a reduced basis): 52 s on 16 vCPUs (Intel Xeon).", "pydefect, finite-size charge corrections, 14 runs: 2 to 3 s each on 4 vCPUs (AMD EPYC), summing to 32 s.", "Its runs, timed or not, include those on the perfect crystal, and any on an element, but not those behind its hull of competing phases."]}}